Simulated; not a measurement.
{"formula": "Ba(BF4)2", "space_group": "C2/m", "property": "point defect", "of": {"defect": "K on Ba's site"}, "method": {"name": "r²SCAN supercell at one k-point, searched from several starting structures in PBEsol, corrected for its size, and set against HSE06's band edges", "program": "VASP 6.6.1, with our DFT code for the band edges and the permittivity, and pydefect 0.10.1 for the correction", "known_error": "Twenty-four acceptors' levels were 0.26 eV from measured ones on average, and mostly too deep, and localised holes were up to 0.8 eV too deep; formation energies were 0.5 eV off for Schottky and Frenkel pairs, nearly all in halides, and a like calculation of neutral oxygen vacancies was 0.8 eV off."}, "notes": ["Charges from +1 to −1 were calculated, in a supercell of 55 atoms whose images lie 9.5 Å apart. There, at one mean-value k-point, away from Γ, VASP relaxed eight defect structures with PBEsol, and then, with r²SCAN, the best at each charge that the defect held. A relaxation stops, often at its first step in the second functional, once it is predicted to gain under 4 meV more in the first or 8 meV in the second, and that gain is counted. One that runs out of steps may have up to 50 meV left. The size correction (after Kumagai and Oba) uses a static permittivity of 5.1 to 7.6 by axis.", "The remaining notes are on the crystal's structure and ground state.", "The gap of a halide in r²SCAN is typically 25 to 35% too narrow, by our tests."], "caution": "Some of these results are doubtful; see the notes after them.", "values": {"host_band_gap_eV": 10.63, "stable_charges": [0, -1], "further_charges_may_be_stable": true, "transition_levels": [{"charges": "0/-1", "above_valence_band_eV": 2.85, "below_conduction_band_eV": 7.78, "kind": "hole localised at the defect"}], "formation_energy_with_fermi_level_at_valence_band_top_eV": {"0": 0.42, "-1": 3.27}, "formation_energy_with_fermi_level_in_mid_gap_eV": -2.05, "growth_for_these_energies": {"favours_the_defect": "most", "chemical_potentials_from_elements_at_0_K_eV": {"K": -6.44, "Ba": -12.35}, "in_equilibrium_with": ["F₂ gas at 1000 K and 1 bar", "solid BF₃ from the Materials Project", "solid KBF₄ from the Materials Project"]}, "unpaired_electrons": {"0": 1, "-1": 0}, "capture_of_a_carrier": {"charge_before": 0, "captures": "electron", "zero_phonon_line_eV": 7.78, "relaxation_energy_eV": 4.65, "mean_phonon_energy_meV": 28, "huang_rhys_factor": 164.0, "classical_barrier_to_nonradiative_capture_eV": 0.53, "emission_peak_if_radiative_eV": 3.13, "emission_width_at_300_K_eV": 1.21}}, "structure": {"cell": {"a": 12.531, "b": 5.024, "c": 4.746, "beta": 111.95}, "sites": [["Ba", "2a", 0, 0, 0], ["B", "4i", 0.3481, 0, 0.2873], ["F", "4i", 0.2293, 0, 0.1421], ["F", "4i", 0.4004, 0, 0.0686], ["F", "8j", 0.1153, 0.2711, 0.5345]], "relaxed_in": "r²SCAN", "starting_structure": "a measured one from the Crystallography Open Database"}, "ground_state": {"method": "r²SCAN", "program": "our DFT code", "energy_above_hull_meV_per_atom": 0, "magnetic_order": "none"}, "notes_on_the_results": {"notes": ["Aligned by the mean electrostatic potential, HSE06's valence-band top lies 1.16 eV below r²SCAN's, and its conduction-band bottom 0.30 eV above r²SCAN's, whose gap is 9.16 eV with the supercell's settings. Unless it is said below, a deep level stays put while those edges move, so its depth changes by that edge's shift.", "At the level (0/−1) the hole is localised on a single F (one with 1 B and 1 Ba neighbours). Its energy is taken from the orbital that it empties, in the distorted cell with that orbital filled, since r²SCAN would spread it out, and moves with the valence-band top from r²SCAN to HSE06. It isn't known whether the defect can turn positive, since no starting structure put a second hole into the first one's distortion.", "At a charge of −1, it has 10 F at 2.69 to 2.95 Å, where Ba had 10 F at 2.69 to 2.88 Å. At a charge of 0 the defect has the localised hole. 95% of its orbital is on one F. The F's bond to B, of 1.40 Å, lengthens by 1.19 Å, and its bond to Ba, of 2.73 Å, lengthens by 0.10 Å. The F moves 0.62 Å relative to those neighbours. A bond forms between one B and one F, which close from 3.09 to 1.64 Å. A bond breaks between one B and one F, which part from 1.40 to 2.59 Å.", "At a charge of 0 the defect can capture an electron from the conduction-band bottom, which frees 7.78 eV. The atoms then move, by 8.3 amu^½ Å in mass-weighted distance, and give 4.65 eV to phonons, so the emission peaks at 3.13 eV. Of that relaxation, 0.99 eV is the correction for the cell's size, mostly for the ions' polarisation beyond it. The motion and its forces are only those within the cell. By the forces that set off that motion, the phonons' mean energy is 28 meV, and so the Huang–Rhys factor is 164. That makes the band 0.85 eV wide at half its height in the cold, and 1.21 eV at 300 K. The two states' parabolas cross 0.53 eV up, which is the classical barrier to capture without light. Any error in HSE06's gap passes into these energies. Stiff modes rule the phonons' mean energy, so the Huang–Rhys factor is a lower bound. The electron is taken from its band's edge, though by this method it first traps itself in this crystal, by 0.93 eV, which would lower the zero-phonon line by as much. In our tests in GaN, this method's emission peaks were 0.15 to 0.9 eV too low.", "By this method a hole also traps itself in the perfect crystal, by 2.27 eV, so no more than the rest of its depth binds it to the defect.", "F₂ is taken as no richer than at 1000 K and 1 bar, and all else is at 0 K. With the Fermi level less than 7.36 eV below the conduction-band bottom its energy is below zero, so it would form until it had pushed the Fermi level back.", "Only the nearest neighbours are listed, so longer bonds may be left out. HSE06 often makes so wide a gap too narrow, by a few tenths of an eV or, in the widest, by over 2 eV, so levels may lie further from one edge or both than is given, and one just inside the true gap may be missed. The edges' error also passes into the formation energies of charged states, and of those with a shallow or localised carrier."]}, "run_times": {"this_property": ["Our DFT code, r²SCAN single point (11 atoms, 64 k-points): 7 s on 4 vCPUs (AMD EPYC).", "Our DFT code, HSE06 single point with band energies (11 atoms, 32 k-points, bands at 1 k-point): 20 s on 16 vCPUs (AMD EPYC).", "Our DFT code, r²SCAN single point with band energies (11 atoms, 147 k-points, bands at 4 k-points): 12 s on 4 vCPUs (AMD EPYC).", "Our DFT code, r²SCAN DFPT Γ-point phonons, permittivity and Born charges with their ground state (11 atoms, 64 k-points, further k-points of its own for the field's response): 14 s on 16 vCPUs (AMD EPYC).", "pydefect, finite-size charge corrections, 17 runs: 2 to 3 s each on 4 vCPUs, summing to 35 s.", "Its runs, timed or not, include those on the perfect crystal, and any on an element, but not those behind its hull of competing phases."]}}